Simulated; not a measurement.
{"formula": "CaAlGe", "space_group": "P6_3/mmc", "property": "orbital make-up of the electronic states", "method": {"name": "r²SCAN, with Löwdin's projections of the states", "program": "our DFT code", "known_error": "In our tests on 61 crystals, our DFT code and VASP agreed within 0.05 eV on a centre and 1 point on a share nine times in ten, but another choice of orbitals often changes a share by 10 to 60% of itself, and typically moves a centre by 0.1 eV, or by 0.3 for an early metal's d and 0.7 for a metal's p."}, "notes": ["Our DFT code projects the states on free atoms' orbitals, made orthogonal by Löwdin's method, and our own script averages over energy, so counts and shares are approximate.", "A shell's centre is the mean energy of the middle 80% of its filled states, over all its element's atoms, and its marks are the means around their 10% and 90% points. Its count includes its share of the bonds, so a formally empty shell has one too.", "Energies are from the Fermi level, and states are counted down to −17 eV. A shell may have gaps between its marks, so its centre is a mean and needn't be a level. Weight in a distant band can pull a mark far out, and the centre too.", "Densities of states are of both spins, and are converged to about 5%, except beside narrow peaks and in dips. Those at the Fermi level are averaged over about 0.1 eV, so beside a steep edge they take in its tail.", "The rest of the states lies in shells that aren't named, such as most elements' outer s, or in no orbital, as between the atoms. Most metals' empty p shells aren't projected on, so their neighbours' counts and shares take in part of that weight.", "The empty d shell of Ca is projected on for the shares, and not for the counts.", "The d shell of Ca is wide enough to take in part of the neighbours' states, so its weight at the Fermi level can be too high."], "structure": {"cell": {"a": 4.237, "c": 17.334}, "sites": [["Ca", "2a", 0, 0, 0], ["Ca", "2b", 0, 0, 0.25], ["Al", "4f", "1/3", "2/3", 0.148], ["Ge", "4f", "1/3", "2/3", 0.6134]], "relaxed_in": "r²SCAN", "starting_structure": "a calculated one from the Alexandria database"}, "values": {"filled_shells": {"Al 3p": {"electrons_per_atom": 2.3, "centre_eV": -3.8, "lower_mark_eV": -9.6, "upper_mark_eV": -1.4}, "Ge 4s": {"electrons_per_atom": 1.4, "centre_eV": -9.33, "lower_mark_eV": -10.5, "upper_mark_eV": -4.7}, "Ge 4p": {"electrons_per_atom": 3.6, "centre_eV": -3.09, "lower_mark_eV": -6.0, "upper_mark_eV": -1.4}}, "states_at_the_fermi_level_per_eV_per_atom": 0.2, "mean_states_per_eV_per_atom_in_ranges_from_the_fermi_level": {"−1.5 to 0 eV": 0.19, "−0.3 to 0 eV": 0.13, "0 to 0.3 eV": 0.29, "0 to 1.5 eV": 0.4}, "shares_at_the_fermi_level_percent": {"Ca 3d": 47, "Al 3p": 23, "Ge 4p": 14, "Ge 4s": 3, "the rest": 13}, "states_at_the_fermi_level_per_eV_per_atom_of_its_element": {"Ca 3d": 0.28, "Al 3p": 0.14, "Ge 4s": 0.019, "Ge 4p": 0.084}}, "ground_state": {"method": "r²SCAN", "program": "our DFT code", "energy_above_hull_meV_per_atom": 17, "magnetic_order": "none"}, "notes_on_the_results": {"notes": ["Within 1.5 eV of the Fermi level the density of states, per eV and atom and averaged over about 0.1 eV, is highest (0.65) at the upper end of that range. Within 1.5 eV of the Fermi level it is lowest (0.11) at −0.25 eV."]}, "run_times": {"this_property": ["Our DFT code, r²SCAN single point with density of states, 2 runs (12 atoms, 300 k-points, 1,296-point k-mesh for the density of states): 11 to 18 s each on 16 vCPUs (AMD EPYC).", "Of these, the runs added for the analysis of the shells (methods run: r²SCAN) used 4.8 vCPU-minutes.", "Of these, the runs added for the analysis of the Fermi level (methods run: r²SCAN) used 2.9 vCPU-minutes.", "A calculation may also rest on runs that weren't added for it."]}}